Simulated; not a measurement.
{"formula": "WCr2Rh9", "space_group": "R3m", "property": "magnetic moments under pressure", "method": {"name": "r²SCAN, from cells of slightly less and more volume with the shape and atoms relaxed, at 0 K", "program": "dft", "known_error": "In our tests of r²SCAN on three strongly magnetic metals, the net moment's fall with pressure was within 12% of the measured one in two of them, but three times too small in YFe₂, and in 29 crystals whose d ln m/d ln V was 1 or more, another meta-GGA found no magnetic order in half, and typically differed by a factor of two in the rest."}, "notes": ["The values leave out spin–orbit coupling.", "The remaining notes are on the crystal's structure and ground state.", "r²SCAN puts the magnetic metals Cr, Fe and Co too low in energy beside many of their compounds, so one that has been made can seem unstable, most of all where that element is among its competing phases.", "r²SCAN can give a metal moments that are too large, or that the real one lacks, and can choose the wrong order."], "values": {"log_moment_slope_with_log_volume": 1.56, "hydrostatic_bulk_modulus_GPa": 256}, "structure": {"cell": {"a": 5.402, "c": 19.582}, "sites": [["W", "3a", 0, 0, 0], ["Cr", "3a", 0, 0, 0.2197], ["Cr", "3a", 0, 0, 0.44], ["Rh", "9b", 0.1672, 0.8328, 0.5545], ["Rh", "9b", 0.1652, 0.8348, 0.331], ["Rh", "9b", 0.1659, 0.8341, 0.7761]], "relaxed_in": "r²SCAN", "starting_structure": "a calculated one, made by putting other elements into a structure from the Materials Project or the Crystallography Open Database and relaxing it with the learned potential PET-OMat"}, "ground_state": {"method": "r²SCAN", "program": "dft", "energy_above_hull_meV_per_atom": 20, "magnetic_order": "ferrimagnetic"}, "notes_on_the_results": {"notes": ["With 2% less and more volume (steps of 0.02 in ln V), and the shape and atoms relaxed, in the same magnetic order, the pressure changes by +5.38 and −4.85 GPa, which is a bulk modulus of 256 GPa. Each 1% of volume changes a by 0.34% and c by 0.32%.", "The integral of the spin density's size, which is 0.59 μB per atom, changes by −3.18% when squeezed and by +3.08% when stretched, so d ln m/d ln V is 1.56. The net moment changes by −0.036 and +0.036 μB per formula unit."]}, "run_times": {"this_property": ["r²SCAN relaxation in a fixed cell, 5 runs (12 atoms, 675 k-points, spin-polarised): from 22 s (2 steps) to 61 s (4 steps) on 16 vCPUs, summing to 3.6 min."]}}